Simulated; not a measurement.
{"material": "Mo₀.₅W₀.₅Te₂ on InSe", "family": "stacked monolayers of unlike semiconductors", "design": {"first": "InSe", "second": "Mo0.5W0.5Te2"}, "what": "The band offsets of one monolayer on another. The barrier for an electron is the second sheet's conduction edge less the first's, and for a hole the first's valence edge less the second's. Where a sheet's two faces are of different elements, the one named last faces the other sheet. A polar sheet's free structure may be given either way up. No sheet's stability was tested. Structures are Cartesian, in Å.", "method": "Each free sheet is relaxed in r²SCAN+rVV10 within its structure type, after a rough relaxation in PBEsol. Its band edges against the vacuum are HSE06's, with r²SCAN's shift by spin–orbit coupling. A slightly strained common cell, relaxed in r²SCAN+rVV10, adds the dipole that joining makes. It stands for a twisted or incommensurate stack, on which the spacing and binding depend. The sheets' mixing of states and screening of each other are left out, as are excitons, and an alloy is one ordered cell. All is in VASP, without spin polarisation.", "check_against_measurements": {"summary": "No barrier for electrons was scored against a measurement in this family. Five between dichalcogenides of Mo, W or Pt were missed by 0.07 eV on average (Baranowski 2017, Li 2021, Catanzaro 2023, Zhao 2024, Zhang 2025). The one that was found for another sheet, from MoS₂ into BN, is converted from two measurements for holes that disagree (Xing 2020, Huberich 2026), and the calculation is 1.3 eV under their mean. The barrier for holes failed its check, mostly through doubtful measurements that it missed by up to 2.8 eV, as from WSe₂ into SnS₂ (Zribi 2019). It was 0.4 to 0.5 eV too small into BN from three dichalcogenides (Ulstrup 2019, Sushko 2020, Magorrian 2022), and 0.4 too large from MoSe₂ into PbI₂ (Xiao 2020). From WS₂ into GaS it is 0.97 eV, against 0.58 for stoichiometric GaS and 0.92 for a sulphur-poor film (Lu 2021). The least change below is a guess from those misses. No binding energy was checked.", "properties": {"barrier for electrons": {"bar": "unchecked", "least_change_taken_as_resolved": "0.6 eV"}}, "failed": {"barrier for holes": "an error in a change of 1.12 eV, against a bar of 0.35 and 1.07 for predicting no change, mostly through three doubtful measurements among nine"}}, "warnings": ["The telluride alloy is in its prismatic form. Grown crystals with over about 8% of W are distorted semimetals instead (Rhodes et al., arXiv:1610.02480)."], "caution": "Some of these results are doubtful; see the notes after them.", "first": {"name": "InSe", "formula": "InSe", "structure_type": "like GaSe, with pairs of bonded cations", "edges_against_the_facing_vacuum_eV": {"r2SCAN": {"valence": -6.247, "conduction": -4.191}, "HSE06": {"valence": -6.51, "conduction": -4.098}, "HSE06_with_spin_orbit_shift": {"valence": -6.481, "conduction": -4.092}}, "edges_in_this_cell's_zone": ["0.26 Å⁻¹ from Γ", "Γ"], "gap_eV": 2.388, "least_direct_gap_eV": 2.426, "vacuum_rise_from_far_to_facing_side_eV": 0.0, "before_relaxing": {"symbols": ["Se", "In", "In", "Se"], "cell": [[4.0348, 0.0, 0.0], [-2.0174, 3.494239, 0.0], [0.0, 0.0, 19.238218]], "positions": [[0.0, 2.329493, 7.0], [0.0, 0.0, 8.199109], [0.0, 0.0, 11.039109], [0.0, 2.329493, 12.238218]]}, "relaxed": {"symbols": ["Se", "In", "In", "Se"], "cell": [[4.011502, 0.0, 0.0], [-2.005751, 3.474063, 0.0], [0.0, 0.0, 19.338105]], "positions": [[-0.0, 2.316042, 7.0], [-0.0, 0.0, 8.276036], [-0.0, 0.0, 11.062069], [-0.0, 2.316042, 12.338105]]}}, "second": {"name": "Mo0.5W0.5Te2", "formula": "MoWTe4", "structure_type": "trigonal prisms, with the metals ordered in a 2×2 cell", "edges_against_the_facing_vacuum_eV": {"r2SCAN": {"valence": -4.936, "conduction": -3.776}, "HSE06": {"valence": -5.115, "conduction": -3.632}, "HSE06_with_spin_orbit_shift": {"valence": -4.917, "conduction": -3.631}}, "edges_in_this_cell's_zone": ["K", "K"], "gap_eV": 1.286, "least_direct_gap_eV": 1.286, "vacuum_rise_from_far_to_facing_side_eV": 0.0, "before_relaxing": {"symbols": ["Te", "Mo", "Te", "Te", "Mo", "Te", "Te", "W", "Te", "Te", "W", "Te"], "cell": [[7.1788, 0.0, 0.0], [-3.5894, 6.217023, 0.0], [0.0, 0.0, 17.58497]], "positions": [[0.0, 2.072341, 7.0], [0.0, 0.0, 8.792485], [0.0, 2.072341, 10.58497], [-1.7947, 5.180853, 7.0], [-1.7947, 3.108512, 8.792485], [-1.7947, 5.180853, 10.58497], [3.5894, 2.072341, 7.0], [3.5894, 0.0, 8.792485], [3.5894, 2.072341, 10.58497], [1.7947, 5.180853, 7.0], [1.7947, 3.108512, 8.792485], [1.7947, 5.180853, 10.58497]]}, "relaxed": {"symbols": ["Te", "Mo", "Te", "Te", "Mo", "Te", "Te", "W", "Te", "Te", "W", "Te"], "cell": [[7.086138, -5.8e-05, 0.0], [-3.543119, 6.136863, 0.0], [0.0, 0.0, 17.595592]], "positions": [[-0.000896, 2.045103, 7.0], [0.002971, 0.001715, 8.797796], [-0.000896, 2.045103, 10.595592], [-1.772456, 5.113535, 7.0], [-1.768588, 3.070147, 8.797796], [-1.772456, 5.113535, 10.595592], [3.544124, 2.046201, 7.002349], [-0.003405, 6.134897, 8.797796], [3.544124, 2.046201, 10.593243], [1.772564, 5.114632, 7.002349], [1.768154, 3.066465, 8.797796], [1.772564, 5.114632, 10.593243]]}}, "alignment": "type II, with electrons in InSe and holes in Mo₀.₅W₀.₅Te₂, 0.90 eV apart", "barriers_from_first_into_second_eV": {"electron": 0.39, "hole": -1.492}, "stack": {"principal_strains": [[-0.01, -0.01], [0.0103, 0.0103]], "spacing_A": 3.661, "rigid_binding_meV_per_A2": 14.2, "rise_of_second_sheet_by_the_dipole_eV": -0.072, "before_relaxing": {"symbols": ["Se", "In", "In", "Se", "Se", "In", "In", "Se", "Se", "In", "In", "Se", "Se", "In", "In", "Se", "Se", "In", "In", "Se", "Se", "In", "In", "Se", "Se", "In", "In", "Se", "Se", "In", "In", "Se", "Se", "In", "In", "Se", "Se", "In", "In", "Se", "Se", "In", "In", "Se", "Se", "In", "In", "Se", "Se", "In", "In", "Se", "Te", "Mo", "Te", "Te", "Mo", "Te", "Te", "W", "Te", "Te", "W", "Te", "Te", "Mo", "Te", "Te", "Mo", "Te", "Te", "W", "Te", "Te", "W", "Te", "Te", "Mo", "Te", "Te", "Mo", "Te", "Te", "W", "Te", "Te", "W", "Te", "Te", "Mo", "Te", "Te", "Mo", "Te", "Te", "W", "Te", "Te", "W", "Te"], "cell": [[14.318818, 0.0, 0.0], [7.159408, 12.400345, 0.0], [0.0, 0.0, 26.362697]], "positions": [[12.666645, 9.856684, 7.0], [11.014474, 11.446472, 8.276036], [11.014474, 11.446472, 11.062069], [12.666645, 9.856684, 12.338105], [16.521712, 8.902812, 7.0], [14.86954, 10.492599, 8.276036], [14.86954, 10.492599, 11.062069], [16.521712, 8.902812, 12.338105], [6.05796, 7.948939, 7.0], [18.724607, 9.538727, 8.276036], [18.724607, 9.538727, 11.062069], [6.05796, 7.948939, 12.338105], [9.913027, 6.995066, 7.0], [8.260855, 8.584854, 8.276036], [8.260855, 8.584854, 11.062069], [9.913027, 6.995066, 12.338105], [13.768093, 6.041194, 7.0], [12.115922, 7.630981, 8.276036], [12.115922, 7.630981, 11.062069], [13.768093, 6.041194, 12.338105], [3.304342, 5.087321, 7.0], [15.970988, 6.677109, 8.276036], [15.970988, 6.677109, 11.062069], [3.304342, 5.087321, 12.338105], [7.159408, 4.133448, 7.0], [5.507237, 5.723236, 8.276036], [5.507237, 5.723236, 11.062069], [7.159408, 4.133448, 12.338105], [11.014475, 3.179576, 7.0], [9.362303, 4.769363, 8.276036], [9.362303, 4.769363, 11.062069], [11.014475, 3.179576, 12.338105], [14.869541, 2.225703, 7.0], [13.21737, 3.815491, 8.276036], [13.21737, 3.815491, 11.062069], [14.869541, 2.225703, 12.338105], [4.40579, 1.27183, 7.0], [2.753618, 2.861618, 8.276036], [2.753618, 2.861618, 11.062069], [4.40579, 1.27183, 12.338105], [8.260856, 0.317958, 7.0], [6.608685, 1.907745, 8.276036], [6.608685, 1.907745, 11.062069], [8.260856, 0.317958, 12.338105], [19.27533, 11.76443, 7.0], [10.463751, 0.953873, 8.276036], [10.463751, 0.953873, 11.062069], [19.27533, 11.76443, 12.338105], [8.811579, 10.810557, 7.0], [0.0, 0.0, 8.276036], [0.0, 0.0, 11.062069], [8.811579, 10.810557, 12.338105], [5.679556, 5.337837, 19.362697], [3.889704, 6.366706, 17.564901], [5.679556, 5.337837, 15.767105], [9.259261, 5.337837, 19.362697], [7.469408, 6.366706, 17.564901], [9.259261, 5.337837, 15.767105], [3.889704, 2.235474, 19.360348], [9.259261, 3.274, 17.564901], [3.889704, 2.235474, 15.769454], [7.469408, 2.235475, 19.360348], [5.679556, 3.274001, 17.564901], [7.469408, 2.235475, 15.769454], [12.838964, 5.337837, 19.362697], [11.049112, 6.366706, 17.564901], [12.838964, 5.337837, 15.767105], [16.418669, 5.337837, 19.362697], [14.628817, 6.366706, 17.564901], [16.418669, 5.337837, 15.767105], [11.049113, 2.235474, 19.360348], [16.418669, 3.274, 17.564901], [11.049113, 2.235474, 15.769454], [14.628817, 2.235475, 19.360348], [12.838965, 3.274001, 17.564901], [14.628817, 2.235475, 15.769454], [9.259259, 11.538009, 19.362697], [7.469407, 12.566879, 17.564901], [9.259259, 11.538009, 15.767105], [12.838964, 11.538009, 19.362697], [11.049112, 12.566878, 17.564901], [12.838964, 11.538009, 15.767105], [7.469408, 8.435646, 19.360348], [12.838964, 9.474173, 17.564901], [7.469408, 8.435646, 15.769454], [11.049112, 8.435647, 19.360348], [9.25926, 9.474173, 17.564901], [11.049112, 8.435647, 15.769454], [16.418668, 11.538009, 19.362697], [14.628816, 12.566879, 17.564901], [16.418668, 11.538009, 15.767105], [19.998373, 11.538009, 19.362697], [18.208521, 12.566878, 17.564901], [19.998373, 11.538009, 15.767105], [14.628817, 8.435646, 19.360348], [19.998373, 9.474173, 17.564901], [14.628817, 8.435646, 15.769454], [18.208521, 8.435647, 19.360348], [16.418669, 9.474173, 17.564901], [18.208521, 8.435647, 15.769454]]}, "relaxed": {"symbols": ["Se", "In", "In", "Se", "Se", "In", "In", "Se", "Se", "In", "In", "Se", "Se", "In", "In", "Se", "Se", "In", "In", "Se", "Se", "In", "In", "Se", "Se", "In", "In", "Se", "Se", "In", "In", "Se", "Se", "In", "In", "Se", "Se", "In", "In", "Se", "Se", "In", "In", "Se", "Se", "In", "In", "Se", "Se", "In", "In", "Se", "Te", "Mo", "Te", "Te", "Mo", "Te", "Te", "W", "Te", "Te", "W", "Te", "Te", "Mo", "Te", "Te", "Mo", "Te", "Te", "W", "Te", "Te", "W", "Te", "Te", "Mo", "Te", "Te", "Mo", "Te", "Te", "W", "Te", "Te", "W", "Te", "Te", "Mo", "Te", "Te", "Mo", "Te", "Te", "W", "Te", "Te", "W", "Te"], "cell": [[14.318818, 0.0, 0.0], [7.159408, 12.400345, 0.0], [0.0, 0.0, 26.606006]], "positions": [[12.665852, 9.855687, 7.001661], [11.014797, 11.447133, 8.297361], [11.016634, 11.443082, 11.077295], [12.66666, 9.852531, 12.381986], [16.521534, 8.904312, 7.001587], [14.868456, 10.493313, 8.296148], [14.869414, 10.493528, 11.079535], [16.520742, 8.904857, 12.381466], [6.058123, 7.949177, 7.000057], [18.725879, 9.536655, 8.29756], [18.72166, 9.535946, 11.077333], [6.054133, 7.947932, 12.378626], [9.913053, 6.995499, 7.000878], [8.261587, 8.583312, 8.29718], [8.258938, 8.581028, 11.076135], [9.912905, 6.994314, 12.379971], [13.769627, 6.040855, 7.00169], [12.115455, 7.629324, 8.295737], [12.114212, 7.632174, 11.077768], [13.775898, 6.044918, 12.374454], [3.304264, 5.086803, 7.001168], [15.973319, 6.677469, 8.295622], [15.973845, 6.677718, 11.076628], [3.311746, 5.085506, 12.375255], [7.159213, 4.133068, 7.0], [5.507016, 5.72343, 8.295542], [5.508407, 5.723117, 11.075588], [7.160101, 4.133842, 12.379067], [11.014277, 3.179344, 7.000632], [9.361852, 4.770379, 8.295377], [9.361297, 4.772312, 11.075404], [11.014858, 3.187497, 12.370133], [14.870116, 2.226996, 7.002268], [13.215181, 3.815764, 8.296659], [13.216964, 3.819758, 11.074285], [14.872692, 2.225071, 12.358492], [4.405351, 1.271076, 7.000862], [2.753816, 2.862698, 8.296462], [2.758746, 2.861771, 11.073957], [4.407411, 1.264154, 12.373125], [8.260769, 0.31763, 7.001487], [6.60864, 1.907426, 8.295599], [6.610243, 1.907071, 11.07635], [8.256791, 0.321091, 12.380032], [19.272954, 11.764282, 7.001997], [10.461795, 0.953686, 8.296806], [10.45984, 0.95567, 11.075705], [19.267438, 11.768004, 12.366544], [8.812316, 10.808643, 7.001617], [-0.000408, -0.000697, 8.292632], [-0.001228, -0.002609, 11.071226], [8.806332, 10.803543, 12.368566], [5.679903, 5.338404, 19.599772], [3.888624, 6.365858, 17.814674], [5.677259, 5.339843, 16.026122], [9.258263, 5.337615, 19.600172], [7.469756, 6.365309, 17.812946], [9.259016, 5.333435, 16.027046], [3.891685, 2.23765, 19.600042], [9.258166, 3.274004, 17.816162], [3.88507, 2.244011, 16.040919], [7.469206, 2.235596, 19.596487], [5.680719, 3.277757, 17.815338], [7.469118, 2.23422, 16.030941], [12.837073, 5.339413, 19.6035], [11.046191, 6.366309, 17.815538], [12.832009, 5.332018, 16.036161], [16.4182, 5.340295, 19.603021], [14.624569, 6.366814, 17.817411], [16.409423, 5.339072, 16.034777], [11.046352, 2.234601, 19.601439], [2.09854, 3.278705, 17.823779], [11.050043, 2.226012, 16.044126], [14.628577, 2.236838, 19.605066], [12.834728, 3.274326, 17.825493], [14.62491, 2.235775, 16.055674], [9.262179, 11.537135, 19.605511], [0.31251, 0.164969, 17.828478], [9.264424, 11.546895, 16.042343], [12.840851, 11.537741, 19.600824], [3.893443, 0.169365, 17.820359], [12.840461, 11.54251, 16.027545], [7.470779, 8.434712, 19.597486], [12.839698, 9.477329, 17.813451], [7.476158, 8.439248, 16.034066], [11.050089, 8.436395, 19.596666], [9.26207, 9.477055, 17.817411], [11.050645, 8.43925, 16.03093], [16.417606, 11.535868, 19.60129], [7.471254, 0.164901, 17.814191], [16.423576, 11.532697, 16.028982], [19.998298, 11.535077, 19.606006], [11.049824, 0.160597, 17.821991], [20.007354, 11.535486, 16.044268], [14.628199, 8.436914, 19.59613], [5.681911, 9.471988, 17.818567], [14.626211, 8.435615, 16.029087], [18.207996, 8.435114, 19.596953], [16.419252, 9.473229, 17.813878], [18.211087, 8.435499, 16.031734]]}}, "notes_on_the_results": {"warnings": ["One barrier is too near zero for this method to settle the type of alignment."]}, "run_times": ["r²SCAN+rVV10 relaxation of a free sheet in VASP, on 8×8 k-points (4 atoms): 367 s on 16 vCPUs (AMD EPYC).", "r²SCAN and HSE06 bands of a free sheet in VASP, on 12×12 k-points (4 atoms): 353 s on 16 vCPUs (AMD EPYC).", "r²SCAN bands of a free sheet with spin–orbit coupling in VASP, on 24×24 k-points (4 atoms): 667 s on 16 vCPUs (AMD EPYC).", "r²SCAN+rVV10 relaxation of a free sheet in VASP, on 5×5 k-points (12 atoms): 1,898 s on 16 vCPUs (Intel Xeon).", "r²SCAN and HSE06 bands of a free sheet in VASP, on 6×6 k-points (12 atoms): 557 s on 60 vCPUs (Intel Xeon).", "r²SCAN bands of a free sheet with spin–orbit coupling in VASP, on 6×6 k-points (12 atoms): 683 s on 60 vCPUs (Intel Xeon).", "r²SCAN+rVV10 search for the stack's spacing in VASP, on 2×2 k-points (100 atoms): 6,190 s on 60 vCPUs (AMD EPYC).", "r²SCAN+rVV10 relaxation of the stack in VASP, on 2×2 k-points (100 atoms): 3,953 s on 60 vCPUs (AMD EPYC).", "r²SCAN+rVV10 energy and dipole of the stack in VASP, on 2×2 k-points (100 atoms): 3,138 s on 60 vCPUs (AMD EPYC).", "r²SCAN+rVV10 energy and dipole of the stack's lower sheet in VASP, on 2×2 k-points (52 atoms): 1,672 s on 60 vCPUs (AMD EPYC).", "r²SCAN+rVV10 energy and dipole of the stack's upper sheet in VASP, on 2×2 k-points (48 atoms): 1,507 s on 60 vCPUs (AMD EPYC)."]}